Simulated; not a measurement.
{"formula": "KPaPuS4", "space_group": "Imma", "property": "band gap", "method": {"name": "HSE06, without phonons or spin–orbit coupling", "program": "dft", "known_error": "We have no test on such magnets, and in our tests on four magnetic dioxides of actinides HSE06 missed the measured gap by 0.3 eV on average."}, "notes": ["Spin–orbit coupling, which is left out, splits a partly filled f shell, and may change this gap markedly.", "The remaining notes are on the crystal's structure and ground state.", "Few compounds of Pa have been made, so a missing competing phase is likelier than usual.", "A partly filled 5f shell has several states in r²SCAN, and a calculation can end in one that is up to 0.1 eV per atom above the lowest, with another gap and another ranking of the magnetic orders.", "The ground state's moments on protactinium and plutonium are the spins alone, without the orbital moments that spin–orbit coupling brings. The real moments on protactinium and plutonium, and their order, may be quite different, or they may vanish.", "r²SCAN puts the filled 5f levels of protactinium and plutonium too high and the empty ones too low, so the real gap may be much wider than r²SCAN's.", "r²SCAN+rVV10 can choose the wrong magnetic order, or give one to a crystal that really has none."], "caution": "The crystal's structure or ground state is in some doubt; see the notes after the results.", "values": {"band_gap_eV": 1.77, "gap_type": "direct", "valence_top_at": "Γ", "conduction_bottom_at": "Γ", "least_direct_gap_eV": 1.77, "band_gap_with_spin_orbit_eV": null}, "structure": {"cell": {"a": 8.415, "b": 8.519, "c": 11.899}, "sites": [["K", "4e", 0, 0.25, 0.6239], ["Pa", "4c", 0.25, 0.25, 0.25], ["Pu", "4a", 0, 0, 0], ["S", "8h", 0, 0.0407, 0.2362], ["S", "8i", 0.2147, 0.25, 0.0224]], "relaxed_in": "r²SCAN+rVV10", "starting_structure": "a calculated one from the Alexandria database"}, "ground_state": {"method": "r²SCAN+rVV10", "program": "dft", "energy_above_hull_meV_per_atom": 106, "band_gap_eV": 0.09, "band_gap_with_spin_orbit_eV": 0.1, "magnetic_order": "ferromagnetic", "kind_of_order_is_decided_in_this_method": false}, "notes_on_the_results": {"notes": ["Both edges belong to the majority spin.", "HSE06 with spin–orbit coupling isn't set up here for magnets. The change that the coupling makes in r²SCAN+rVV10 would leave a gap of 1.78 eV, but what it does to this partly filled shell there needn't hold in HSE06.", "The remaining notes are on the crystal's structure and ground state.", "The magnetic order is undecided, since the lowest states are too close to rank with confidence."]}, "run_times": {"this_property": ["HSE06 single point with band energies, 2 runs (14 atoms, 16 k-points, bands at 4 k-points, spin-polarised): 4.1 to 13 min each on 16 vCPUs (AMD EPYC).", "PBEsol+U single point, 2 runs (14 atoms, 2×2×2 k-mesh, spin-polarised): 17 s to 1.7 min each on 4 vCPUs (AMD EPYC).", "PBEsol+U search for the lowest filling of the orbitals (14 atoms, 2×2×2 k-mesh, spin-polarised, light settings): 3.0 min on 4 vCPUs (AMD EPYC).", "Together these used 4.8 vCPU-hours."]}}